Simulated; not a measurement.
{"material": "amorphous SiO₂/largely crystalline HfO₂ with an oxide layer of 50% Tm and 50% Zr", "family": "dipole layers between amorphous silica and largely crystalline hafnia", "design": {"dopant": "Tm", "codopant": "Zr", "share": 50}, "added_cations_1e14_per_cm2": {"Tm": 3.63, "Zr": 3.63}, "method": "Learned potentials made this structure. NEP89 quenched the two films, and PET-MAD relaxed them, and then, with every mass set to 25 u, melted the middle of the stack at 5000 K, held it at 3200 K for 4.5 ps, cooled it to 1400 K in 9 ps and then to 100 K, and relaxed it. r²SCAN in our DFT code at 500 eV (PAW, Γ point, dipole correction) then relaxed it for up to 12 steps, towards 0.12 eV/Å. Atoms tagged 0 stayed where the potentials put them, and those tagged 2 moved as one body. The undoped stacks' and crystalline oxides' values were calculated beforehand in our DFT code, with the same PAW files. A threshold shift is the vacuum step of a blank, which is the same stack with a layer of HfO₂, less this stack's. The learned potential is poor for open 4f shells, so it melted Lu in place of Tm, and only the DFT relaxation tells the two apart. There Tm is trivalent, with its 4f electrons held in the core, so their levels are left out of the gap.", "check_against_measurements": "This method missed its check: for six elements, differences between mean shifts were 0.32 V off, where 0.25 was allowed and predicting no change gives 0.44. That supports a large change's direction, and not its size. The other quantities are unchecked. No measured shift was compared for Tm. No measured shift was compared for Zr.", "limits": "There is no silicon channel, gate metal or fixed charge, and the layer was put at the interface by hand. The potentials have no explicit long-range electrostatics. PET-MAD's energies favour large dipoles more than r²SCAN's do, so it probably exaggerates differences between layers. The slab's free faces can set its gap. The melt's height is fixed by an assumed volume for each oxide, which the added thickness mostly repeats.", "note": "This is one small glass. Its step scatters from glass to glass by 0.6 to 1.2 V, depending on the layer, so only the mean of many is a prediction. A state's shares are as our DFT code divides it among the atoms, and another division would give other shares.", "caution": "Some of these results are doubtful; see the notes after them.", "zero_of_the_shifts": "The blank only adds HfO₂ to HfO₂, which should shift nothing, yet its vacuum step lies 0.26 ± 0.05 V from that of the stack with no layer, for an unknown cause. So the zero of these shifts is unsure by about that much, and those from the blank were mostly more negative than the measured ones. This layer's mean shift is negative from the blank and positive from the stack with no layer, so the calculation doesn't show which way it moves a threshold.", "threshold_shift_of_all_cells_V": {"mean": -0.135, "standard_error": 0.071, "cells": 128, "mean_from_the_stack_with_no_layer": 0.13}, "r2SCAN": {"vacuum_step_hafnia_less_silica_eV": -1.364, "slab_gap_eV": 4.279, "highest_filled_state_shares": {"Si": 0.0, "O": 0.94, "Hf": 0.05, "Zr": 0.0, "Tm": 0.02}, "lowest_empty_state_shares": {"Si": 0.0, "O": 0.39, "Hf": 0.6, "Zr": 0.01, "Tm": 0.0}, "threshold_shift_V": -0.237, "largest_force_left_eV_per_angstrom": 0.111, "dopants": {"Tm": {"effective_coordination_number": 5.64, "oxygen_bond_angstrom": 2.224, "share_of_its_oxygens_on_Si": 0.21, "share_of_its_oxygens_on_Hf": 0.68}, "Zr": {"effective_coordination_number": 5.33, "oxygen_bond_angstrom": 2.081, "share_of_its_oxygens_on_Si": 0.24, "share_of_its_oxygens_on_Hf": 0.71}}, "Si_O_Si_bridges": 44, "oxygens_on_one_Si": 8, "O_O_bonds": 0}, "structure_from_the_learned_potentials": {"cell_angstrom": [10.5, 10.5, 29.0], "elements": "Si Si Si Si O Si O O O O O O O O Si O Si O O O O Si Si O Si O Si Si O Si O Si O O Si O O Si Si O Si O O O Si O Si O O O O O O O O Si O O O Si O O O O O O Si O O O Si O O O O Hf Hf Hf O O Hf O Hf O Hf O O Hf O O Hf Hf O O Hf Hf O O Hf Hf O O O O Hf O O Hf O Hf O O Hf O O O O O O O Hf O O O O Hf Hf O O O O O Hf Hf O O O O O O O O Hf Hf Zr Tm O O O Zr O Tm Zr O O O O O Tm O O O O Zr O Tm", "tags": "1011010101001010100110011001000000101001000111001101111100101101010111101222222221111221111221211111112211122121212122121112112122111222121222221111111111111111111111", "positions_angstrom": [[6.084, 0.454, 11.326], [0.029, 0.477, 6.294], [5.274, 2.986, 12.187], [1.451, 1.086, 9.985], [0.359, 4.674, 5.654], [8.016, 2.719, 11.408], [9.82, 3.483, 7.676], [6.781, 3.678, 12.113], [0.684, 6.24, 7.864], [7.459, 7.238, 11.351], [0.181, 1.954, 5.642], [3.672, 9.9, 7.946], [6.753, 9.618, 12.022], [10.15, 7.222, 5.665], [4.245, 4.028, 9.536], [7.643, 7.976, 5.743], [10.314, 6.155, 9.251], [6.54, 6.491, 7.541], [8.519, 3.264, 5.374], [5.202, 10.48, 10.06], [4.454, 7.744, 15.804], [5.299, 6.483, 8.553], [2.772, 0.63, 7.344], [6.19, 5.374, 17.961], [8.004, 8.767, 11.251], [7.267, 3.893, 7.596], [9.726, 9.904, 8.814], [1.362, 3.913, 10.764], [4.418, 3.445, 8.045], [9.18, 8.419, 6.17], [9.658, 9.838, 5.494], [4.358, 3.107, 6.474], [4.987, 6.878, 5.462], [2.139, 1.494, 8.572], [4.234, 5.219, 14.027], [1.559, 10.446, 6.502], [5.208, 6.344, 13.384], [0.732, 6.16, 6.234], [6.57, 6.749, 5.953], [5.298, 8.022, 9.082], [3.713, 6.039, 6.125], [9.44, 8.628, 7.789], [3.912, 6.239, 7.729], [4.741, 2.999, 10.67], [4.348, 9.302, 9.309], [4.41, 5.172, 15.701], [8.556, 4.02, 8.551], [9.779, 0.637, 7.738], [5.35, 1.374, 12.484], [10.444, 7.505, 10.18], [2.232, 6.563, 5.732], [0.741, 2.447, 10.427], [5.228, 5.341, 9.693], [0.484, 6.742, 12.724], [8.46, 3.367, 10.007], [0.167, 7.966, 11.771], [7.074, 5.351, 5.303], [8.817, 5.601, 8.874], [8.995, 2.536, 12.64], [9.993, 3.36, 6.065], [0.331, 5.01, 10.243], [0.878, 10.445, 16.25], [3.708, 4.437, 5.777], [0.488, 10.282, 9.747], [3.584, 1.677, 6.386], [1.526, 3.998, 12.354], [7.146, 3.866, 5.971], [2.706, 4.268, 9.91], [2.504, 0.654, 11.135], [8.46, 9.566, 9.875], [2.739, 9.607, 11.64], [5.812, 2.971, 5.741], [9.9, 3.159, 18.746], [0.81, 6.633, 23.644], [7.814, 6.632, 23.637], [4.313, 0.014, 22.167], [6.062, 2.678, 23.267], [7.813, 0.016, 22.168], [6.063, 4.149, 21.875], [9.565, 6.677, 21.682], [9.562, 2.678, 23.274], [9.304, 0.274, 18.046], [4.392, 9.11, 17.396], [0.819, 5.761, 15.857], [5.875, 1.432, 16.196], [6.064, 6.676, 21.682], [9.564, 4.149, 21.883], [2.759, 1.402, 19.484], [7.236, 1.824, 14.905], [4.345, 5.58, 20.06], [7.811, 9.34, 18.413], [7.813, 5.264, 22.164], [7.809, 3.826, 23.695], [9.139, 5.117, 13.48], [0.813, 5.266, 22.17], [0.695, 5.098, 13.756], [4.248, 2.735, 19.417], [9.521, 8.306, 17.901], [0.194, 4.099, 17.036], [0.643, 9.564, 17.943], [3.036, 0.254, 17.836], [7.685, 2.671, 19.865], [2.56, 1.429, 21.685], [2.562, 9.402, 21.883], [9.412, 1.497, 19.606], [0.249, 3.356, 15.09], [0.838, 0.495, 19.763], [0.811, 0.016, 22.17], [6.065, 1.426, 21.684], [6.028, 6.762, 19.52], [2.559, 6.68, 21.686], [1.854, 2.812, 17.672], [4.313, 5.264, 22.166], [6.299, 2.754, 17.781], [4.314, 6.631, 23.64], [9.467, 5.556, 18.014], [9.562, 9.4, 21.878], [4.314, 3.824, 23.693], [4.328, 0.285, 20.095], [6.064, 9.398, 21.878], [5.987, 1.542, 19.55], [7.7, 0.165, 20.038], [7.775, 5.446, 20.032], [0.812, 1.383, 23.645], [3.808, 9.473, 12.806], [7.917, 4.112, 18.448], [2.563, 2.678, 23.27], [6.995, 4.817, 14.75], [7.811, 9.074, 23.695], [0.81, 9.076, 23.696], [0.868, 5.586, 20.056], [2.754, 5.573, 17.852], [2.563, 6.736, 19.569], [2.562, 7.928, 23.271], [4.313, 9.073, 23.694], [0.813, 3.826, 23.697], [9.309, 8.755, 12.209], [7.813, 1.383, 23.644], [0.999, 8.081, 19.508], [4.312, 1.382, 23.639], [2.563, 4.15, 21.881], [9.562, 1.429, 21.688], [6.063, 7.926, 23.267], [9.562, 7.927, 23.268], [8.486, 3.365, 14.536], [2.245, 1.462, 16.114], [2.359, 8.261, 17.234], [8.72, 3.673, 16.573], [4.96, 10.218, 15.618], [2.644, 6.581, 16.13], [7.186, 7.606, 14.418], [5.309, 8.787, 13.99], [7.386, 6.138, 13.11], [4.298, 7.968, 19.138], [7.299, 1.379, 10.844], [2.712, 5.796, 14.082], [4.403, 3.78, 13.289], [3.185, 8.795, 10.297], [4.327, 3.999, 17.68], [4.198, 2.447, 16.1], [6.365, 8.065, 17.614], [1.321, 9.027, 12.058], [6.082, 0.152, 17.944], [9.722, 6.852, 19.506], [7.785, 7.949, 19.812], [6.267, 6.418, 16.031]]}, "structure_after_r2SCAN": {"cell_angstrom": [10.5, 10.5, 29.0], "elements": "Si Si Si Si O Si O O O O O O O O Si O Si O O O O Si Si O Si O Si Si O Si O Si O O Si O O Si Si O Si O O O Si O Si O O O O O O O O Si O O O Si O O O O O O Si O O O Si O O O O Hf Hf Hf O O Hf O Hf O Hf O O Hf O O Hf Hf O O Hf Hf O O Hf Hf O O O O Hf O O Hf O Hf O O Hf O O O O O O O Hf O O O O Hf Hf O O O O O Hf Hf O O O O O O O O Hf Hf Zr Tm O O O Zr O Tm Zr O O O O O Tm O O O O Zr O Tm", "tags": "1011010101001010100110011001000000101001000111001101111100101101010111101222222221111221111221211111112211122121212122121112112122111222121222221111111111111111111111", "positions_angstrom": [[6.121, 0.382, 11.26], [0.029, 0.477, 6.294], [5.354, 2.898, 12.103], [1.45, 1.064, 9.976], [0.359, 4.674, 5.654], [8.104, 2.598, 11.356], [9.82, 3.483, 7.676], [6.886, 3.548, 12.102], [0.684, 6.24, 7.864], [7.584, 7.173, 11.256], [0.181, 1.954, 5.642], [3.672, 9.9, 7.946], [6.779, 9.531, 11.944], [10.15, 7.222, 5.665], [4.277, 4.017, 9.527], [7.643, 7.976, 5.743], [10.326, 6.137, 9.248], [6.54, 6.491, 7.541], [8.519, 3.264, 5.374], [5.209, 10.447, 10.015], [4.536, 7.634, 15.574], [5.299, 6.483, 8.553], [2.772, 0.63, 7.344], [6.342, 5.227, 17.673], [8.068, 8.719, 11.201], [7.267, 3.893, 7.596], [9.726, 9.904, 8.814], [1.383, 3.871, 10.722], [4.418, 3.445, 8.045], [9.18, 8.419, 6.17], [9.658, 9.838, 5.494], [4.358, 3.107, 6.474], [4.987, 6.878, 5.462], [2.139, 1.494, 8.572], [4.304, 5.159, 13.842], [1.559, 10.446, 6.502], [5.356, 6.23, 13.228], [0.732, 6.16, 6.234], [6.57, 6.749, 5.953], [5.31, 8.012, 9.09], [3.713, 6.039, 6.125], [9.44, 8.628, 7.789], [3.912, 6.239, 7.729], [4.853, 2.955, 10.585], [4.343, 9.278, 9.282], [4.449, 5.083, 15.501], [8.556, 4.02, 8.551], [9.779, 0.637, 7.738], [5.384, 1.295, 12.405], [10.469, 7.493, 10.164], [2.232, 6.563, 5.732], [0.724, 2.421, 10.392], [5.237, 5.343, 9.694], [0.434, 6.674, 12.669], [8.486, 3.329, 9.985], [0.195, 7.94, 11.755], [7.074, 5.351, 5.303], [8.817, 5.601, 8.874], [9.112, 2.376, 12.553], [9.993, 3.36, 6.065], [0.354, 4.982, 10.228], [1.044, 10.372, 15.969], [3.708, 4.437, 5.777], [0.496, 10.256, 9.742], [3.584, 1.677, 6.386], [1.602, 3.902, 12.299], [7.146, 3.866, 5.971], [2.74, 4.228, 9.905], [2.497, 0.623, 11.13], [8.465, 9.559, 9.848], [2.756, 9.567, 11.592], [5.812, 2.971, 5.741], [10.091, 3.051, 18.493], [0.965, 6.432, 23.304], [7.969, 6.431, 23.297], [4.468, -0.187, 21.827], [6.218, 2.477, 22.927], [7.968, -0.186, 21.828], [6.218, 3.948, 21.534], [9.72, 6.476, 21.342], [9.717, 2.477, 22.934], [9.426, 0.168, 17.697], [4.497, 9.017, 17.162], [0.849, 5.822, 15.621], [5.91, 1.302, 15.967], [6.219, 6.475, 21.342], [9.719, 3.948, 21.543], [2.907, 1.257, 19.151], [7.208, 1.667, 14.618], [4.47, 5.368, 19.672], [7.97, 9.2, 18.098], [7.968, 5.062, 21.824], [7.964, 3.625, 23.354], [9.246, 4.902, 13.385], [0.968, 5.064, 21.83], [0.775, 5.03, 13.678], [4.461, 2.546, 19.178], [9.684, 8.189, 17.614], [0.577, 4.097, 16.993], [0.806, 9.468, 17.633], [3.169, 0.1, 17.535], [7.87, 2.512, 19.527], [2.715, 1.228, 21.345], [2.717, 9.201, 21.543], [9.576, 1.346, 19.275], [1.06, 3.294, 15.167], [0.984, 0.318, 19.432], [0.966, -0.185, 21.83], [6.22, 1.225, 21.344], [6.185, 6.606, 19.205], [2.714, 6.479, 21.346], [2.125, 2.647, 17.669], [4.468, 5.063, 21.826], [6.466, 2.641, 17.469], [4.47, 6.43, 23.3], [9.596, 5.448, 17.71], [9.717, 9.199, 21.538], [4.469, 3.622, 23.353], [4.508, 0.083, 19.76], [6.219, 9.197, 21.538], [6.149, 1.383, 19.249], [7.885, -0.005, 19.719], [7.931, 5.266, 19.701], [0.967, 1.182, 23.305], [3.893, 9.424, 12.682], [8.111, 3.948, 18.111], [2.718, 2.476, 22.93], [7.062, 4.691, 14.615], [7.966, 8.873, 23.355], [0.965, 8.874, 23.355], [1.008, 5.394, 19.7], [2.675, 5.368, 17.535], [2.669, 6.6, 19.253], [2.717, 7.727, 22.931], [4.468, 8.872, 23.354], [0.968, 3.625, 23.357], [9.359, 8.778, 12.169], [7.968, 1.182, 23.304], [1.124, 7.93, 19.254], [4.467, 1.18, 23.299], [2.718, 3.949, 21.541], [9.717, 1.228, 21.348], [6.218, 7.725, 22.927], [9.717, 7.726, 22.928], [8.419, 3.209, 14.385], [2.255, 1.551, 15.785], [2.47, 8.129, 17.032], [9.117, 3.482, 16.24], [5.132, 10.044, 15.377], [2.709, 6.511, 15.865], [7.361, 7.463, 14.233], [5.434, 8.651, 13.773], [7.552, 6.009, 12.957], [4.433, 7.771, 18.835], [7.349, 1.29, 10.782], [2.812, 5.81, 13.823], [4.45, 3.704, 13.152], [3.15, 8.77, 10.231], [4.426, 3.89, 17.528], [4.268, 2.34, 15.909], [6.502, 7.933, 17.348], [1.378, 8.956, 12.092], [6.22, 0.014, 17.658], [9.849, 6.738, 19.201], [7.934, 7.798, 19.502], [6.325, 6.326, 15.814]]}, "notes_on_the_results": {"known_limit": "Where our DFT code holds a lanthanide's 4f shell in the core, it uses pslibrary's PAW files with an added f projector. That projector was set by agreement with VASP, so a repeat in VASP isn't wholly independent. "}, "run_times": ["melt and quench of 2 cells with the learned potential PET-MAD, 64 runs (166 atoms): 2,627 to 6,850 s each on 4 vCPUs (AMD EPYC, Intel Xeon).", "r²SCAN relaxation in our DFT code, 128 runs (166 atoms): 137 to 1,995 s each on 16 vCPUs (AMD EPYC, Intel Xeon).", "HSE06 single point in our DFT code, 4 runs (166 atoms): 693 to 1,357 s each on 16 vCPUs (AMD EPYC, Intel Xeon)."]}